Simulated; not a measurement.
{"formula": "Hf2Pt2Cu2InAl", "space_group": "P-4m2", "property": "optical response and colour of a metal", "method": {"name": "r²SCAN", "program": "dft", "known_error": "In our tests on 21 metals, its reflectance near 633 nm missed the measured one by 4 percentage points in the median, but by 19 to 28 in copper, TiN and AuAl₂, and in an earlier test by 38 in VN."}, "notes": ["The spectrum is that of independent particles, without local fields or spin–orbit coupling. The free electrons' damping isn't calculated, but taken as 0.1 eV. The transitions between bands are smeared by 0.1 eV, and their lifetimes, which would smooth peaks and dips, are left out.", "A reflectance is a flat surface's at normal incidence, and the colour is that of its mirror reflection in daylight. They and ε are means over polarisations. The film is free-standing and has that mean ε, and the sunlight is AM1.5G. The sphere is far smaller than the wavelength, and a value for a range is a mean over photon energy. The dip is the lowest clear local minimum from 390 to 750 nm, and its place is only rough.", "r²SCAN puts the filled d bands of Cu too high, so any transitions from them begin too low, in a true metal by some tenths of an eV.", "The lowest plasmon is taken as the first energy at which ε₁ rises through zero with an ε₂ under 2, or under 5 if that zero is sharp. The strongest peak of energy loss can lie far higher. Over 8 eV ε₁ often grazes zero, so the plasmon can be many eV wide, and another zero could have counted. Its energy hasn't been tested against measurement."], "structure": {"cell": {"a": 4.503, "c": 6.427}, "sites": [["Hf", "1a", 0, 0, 0], ["Hf", "1c", 0.5, 0.5, 0.5], ["Pt", "2g", 0, 0.5, 0.2666], ["Cu", "2g", 0, 0.5, 0.7335], ["In", "1b", 0.5, 0.5, 0], ["Al", "1d", 0, 0, 0.5]], "relaxed_in": "r²SCAN", "starting_structure": "a calculated one from the Open Quantum Materials Database"}, "values": {"unscreened_plasma_energy_of_free_electrons_eV": 3.32, "least_unscreened_plasma_energy_over_polarisations_eV": 3.13, "polarisation_of_plasmon_and_onset": "none, as they are those of the mean ε", "lowest_plasmon_eV": 14.07, "interband_onset_eV": null, "reflectance_percent": {"450 nm": 39, "550 nm": 41, "633 nm": 54, "650 nm": 57}, "permittivity_at_633_nm": {"ε1": -2.9, "ε2": 16}, "dip_in_reflectance": {"wavelength_nm": 440, "reflectance_percent": 39}, "interband_ε2": {"0.5 eV": 3.9, "0.75 eV": 1.8, "1 eV": 15, "1.25 eV": 41, "1.5 eV": 34, "2 eV": 15, "3 eV": 14, "5 eV": 13}, "plasmonic_quality_−ε1/ε2_at_633_nm": 0.18, "colour_CIELAB": {"L*": 72, "a*": 7, "b*": 4, "C*": 8}, "sunlight_absorbed_by_an_opaque_piece_percent": 49, "daylight_through_a_10_nm_film_percent": 34, "width_of_hyperbolic_range_eV": 0.0, "absorption_of_a_small_sphere_in_water_um2_per_um3": {"400 to 700 nm": 14, "700 to 1350 nm": 3.3}, "mean_interband_ε2_from_800_to_2500_nm": 20}, "ground_state": {"method": "r²SCAN", "program": "dft", "energy_above_hull_meV_per_atom": 39, "magnetic_order": "none"}, "notes_on_the_results": {"notes": ["The free electrons' plasma energy is 3.32 eV (3.4 across c and 3.1 along c). The mean ε₁ first rises through zero at 0.62 eV, but with an ε₂ of 7.0 that is too damped to count as a plasmon. The lowest zero that is sharp, or has little loss, is the plasmon at 14.07 eV.", "Up to 8 eV, the mean ε₂ of the transitions between bands has a local peak of 40 at 1.3 eV. It is already over 1 at 0.3 eV, the lowest energy that is looked at, so no onset is given. A clear window, in which it stays under 1 just above the plasmon, is looked for only where the plasmon lies under 5 eV.", "Between 0.5 and 5 eV, a small sphere of it in water absorbs with its most prominent peak at 0.60 eV, where its cross-section for each volume is 8.3 μm² per μm³ and ε is −2.4 + 7.3i for the polarisation that absorbs most. By 5 eV that cross-section has risen further, to 37. The sphere's plasmon needs ε₁ near −3.5 and a small ε₂.", "From 1.65 eV to 1.77 eV, ε₁ is negative for one polarisation and positive for another, and that is the widest of several such stretches. But to count as hyperbolic it has to be larger in size than ε₂ in both, and no such range is 0.05 eV wide. Within that stretch it comes nearest at 1.71 eV, where ε is −2.9 + 29i across c and 2.6 + 29i along c."]}, "run_times": {"this_property": ["r²SCAN single point with independent-particle optics (8 atoms, 490 k-points, 245-point k-mesh for the optics, 133 bands, k·p interpolation between the k-points): 83 s on 4 vCPUs (AMD EPYC)."]}}